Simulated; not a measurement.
{"formula": "Sr10O(PO4)6", "space_group": "P3", "property": "large polarons", "method": {"name": "r²SCAN, by Fröhlich's model and Feynman's solution of it, from the band masses, the Born charges and the vibrations at Γ", "program": "dft", "known_error": "In our tests on six simple semiconductors and halides, the electrons' coupling lay within 20% of the value that follows from measurements in five (listed by Devreese, arXiv:cond-mat/0004497) and was half of it in CuCl (whose measured phonon we took from memory), and holes, edges of d or f bands and compounds of Pb, Bi or Po weren't tested."}, "notes": ["Masses are in electron masses, at the polar phonons' energy from each band edge, and α is the Fröhlich coupling. The model leaves out short-range forces, which can trap a carrier whatever its α.", "Here k is in the reciprocal vectors of the cell that is given.", "The remaining notes are on the crystal's structure and ground state.", "The gap in r²SCAN is typically 20 to 30% too narrow, by our tests."], "caution": "Some of these results are doubtful; see the notes after them.", "structure": {"cell": {"a": 9.744, "c": 7.264}, "sites": [["Sr", "1a", 0, 0, 0], ["Sr", "1a", 0, 0, 0.4913], ["Sr", "1b", "1/3", "2/3", 0.0292], ["Sr", "1b", "1/3", "2/3", 0.5213], ["Sr", "3d", 0.4107, 0.3492, 0.7672], ["Sr", "3d", 0.4299, 0.1086, 0.2547], ["P", "3d", 0.027, 0.3039, 0.7613], ["P", "3d", 0.0727, 0.7083, 0.2644], ["O", "1c", "2/3", "1/3", 0.164], ["O", "3d", 0.038, 0.611, 0.0851], ["O", "3d", 0.0954, 0.8799, 0.7281], ["O", "3d", 0.1448, 0.4837, 0.7727], ["O", "3d", 0.1833, 0.1831, 0.254], ["O", "3d", 0.1952, 0.4496, 0.2867], ["O", "3d", 0.3054, 0.0687, 0.94], ["O", "3d", 0.3649, 0.0951, 0.6074], ["O", "3d", 0.4063, 0.4075, 0.4288]], "relaxed_in": "r²SCAN", "starting_structure": "a calculated one from the Materials Project"}, "values": {"electron_frohlich_coupling": null, "electron_polaron_binding_meV": null, "electron_polaron_mass_m_e": null, "hole_frohlich_coupling": null, "hole_polaron_binding_meV": null, "hole_polaron_mass_m_e": null, "mean_longitudinal_polar_phonon_meV": null}, "ground_state": {"method": "r²SCAN", "program": "dft", "energy_above_hull_meV_per_atom": 14, "magnetic_order": "none"}, "notes_on_the_results": {"notes": ["A vibration at Γ is too near zero to tell whether the crystal would distort. It lies at 17i cm⁻¹, and its kinetic energy is 50% Sr and 46% O.", "ε∞ is 2.78. What follows is for the undistorted crystal, and leaves out any vibration that stays imaginary with the long wave's own field. By the others, 1/ε∞ − 1/ε₀, as a mean over directions, is 0.259. The longitudinal polar modes that screen most lie between 20 and 137 meV. One mean stands for them only roughly. Of all this, only ε∞ counts as a value.", "Electrons, at Γ: the conductivity mass is 0.91, and α uses ⟨√m⟩² = 0.91. Summed over the polar modes, α is 4.71, and with a mean phonon of 44 meV the length √(ħ/2mω) is 9.8 Å. The polaron is bound by 220 meV, and its mass is 3.1. None of these numbers for the electrons counts as a value, since the crystal may distort.", "Holes, at Γ: the conductivity mass is 16, and α uses ⟨√m⟩² = 21, over 2 bands. Summed over the polar modes, α is 22.24, and with a mean phonon of 44 meV the length √(ħ/2mω) is 2.1 Å. The polaron is bound by 2410 meV, and its mass is 140000. With the band's anisotropy, the coupling is taken to add to the polaron's mass as α = 25.97 would in a round band. The bands' mixing, which is left out, would make the polaron heavier. By direction and band, the masses run from about 5.5 to 340 or more, so one mass stands for them only roughly. The polaron's binding and mass are unsure, since so strongly coupled a carrier may well trap itself and hop, which a large polaron's model doesn't describe. None of these numbers for the holes counts as a value, since the crystal may distort, and since in r²SCAN another valley at a point near k = (0, 0, 0.33), or a flat stretch of the band, lies within 0.05 eV of their edge, and the model leaves that out."]}, "run_times": {"this_property": ["r²SCAN DFPT Γ-point phonons, permittivity and Born charges with their ground state (41 atoms, 18 k-points, further k-points of its own for the field's response): 4.3 min on 16 vCPUs (Intel Xeon).", "r²SCAN single point with band energies, 3 runs (41 atoms, 18 k-points): from 20 s (bands at 7 k-points) to 91 s (bands at 77 k-points) on 16 vCPUs (Intel Xeon), summing to 2.2 min.", "Together these used 1.7 vCPU-hours."]}}